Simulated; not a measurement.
{"material": "Be₅Au on 3C-SiC(110)", "family": "contacts to silicon carbide", "design": {"semiconductor": "3C-SiC", "face": "(110)", "contact": "Be5Au"}, "name": "Be₅Au on 3C-SiC(110)", "semiconductor": "3C-SiC", "semiconductor_face": "(110)", "contact": "Be5Au", "contact_structure": "relaxed from COD 1510596", "contact_space_group": "F-43m", "spin": "none, so any magnetic order is left out", "terminating_element": null, "segregated_element": null, "method": "Periodic cells of alternating semiconductor and contact, each with two interfaces and its own orientation of the contact, which takes the strain. The learned potential PET-MAD chose each cell's endings and arrangement. Our DFT code then relaxed all but the semiconductor's middle in r²SCAN (PAW, 480 eV). A barrier joins r²SCAN's Fermi level to the bulk's HSE06 band edges through the electrostatic potential in that middle, with spin–orbit coupling in the valence edge. It and the interface energy are means of the cell's two interfaces. The interface energy is against the bulk semiconductor and the strained contact, whose strain energy is the learned potential's, at the chemical potentials given, which are in the middle of any range that is left free, and against the pure element for any added atoms. That with no reservoir has each cell at the potentials that favour it least, of those that the two crystals allow. A relaxation has settled once its forces are under 0.12 eV/Å and the next step promises under 0.03 eV, or once they are under 0.35 eV/Å and two steps have gained under 0.03 eV.", "check_against_measurements": {"summary": "This method failed its comparison with measurements on such contacts. Against 8 published barriers of cleanly laid or reacted contacts on bare 6H-SiC, it was 0.39 eV off (root mean square), and 0.18 eV too high on average. Seven more, on oxygen-covered 3C-SiC, were 0.71 eV too low. Over all 15, the difference between two contacts was 0.51 eV off, which is worse than the 0.41 eV of predicting none, and had the right sign in only 12 of 23 pairs that differ by 0.2 eV or more. Most compounds, and interface energies, are unchecked. The calculated gaps are 0.11 to 0.14 eV under the measured ones in Hara's thesis (Kyoto University). So these values are this method's, and aren't known to be a real contact's.", "properties": {}}, "notes": ["with one cell, the barrier is that of the arrangement found, and another search could give a different one", "every interface is clean and at 0 K; the search lets the outer 3 to 4 Å of each crystal mix, which for a reactive metal can take up most or all of the contact, as that may be only 11 Å thick", "the search is short and can miss the lowest arrangement, and the barriers have no image lowering or band bending", "the k-mesh is shifted to leave out the zone's centre, so states at a band's very edge aren't sampled; a negative barrier means that the Fermi level lies in the band, and its size is rough", "VASP supplied the band edges' small steps from the k-mesh to the true extrema, and the spin–orbit shift"], "electron_barrier_eV": 0.58, "hole_barrier_eV": 1.64, "hse06_band_gap_eV": 2.22, "interface_energy_J_per_m2": 1.45, "interface_energy_with_no_reservoir_J_per_m2": 1.5, "values_are": "means over the cells", "cells_without_a_result": 0, "barrier_standard_error_eV": 0.27, "barrier_standard_error_is": "from the 0.27 eV by which such a contact's cells usually scatter", "chemical_potentials_against_the_elements_eV": {"Si": -0.36, "C": -0.36, "Be": -0.05, "Au": -0.27}, "cells": [{"contact_face": "(110)", "contact_strains_percent": [1.0, 1.0], "area_angstrom2": 53.6, "formula": "C58Au14Be64Si58", "electron_barrier_eV": 0.58, "hole_barrier_eV": 1.64, "interface_energy_J_per_m2": 1.45, "rough_electron_barriers_at_the_semiconductors_upper_and_lower_faces_from_the_field_in_its_middle_eV": [0.38, 0.77], "k_mesh": [4, 4, 1], "largest_force_eV_per_angstrom": 0.087, "relaxation_settled": true, "thickest_mixed_layer_angstrom": 0.3, "contact_atoms": 78, "contact_atoms_over_3.6_angstrom_from_the_semiconductors": 52, "structure_from_the_learned_potential": {"lattice_angstrom": [[6.157, 4.354, 0.0], [-6.157, 4.354, 0.0], [-1.958, 2.296, 37.049]], "species": ["Be", "Be", "Be", "Be", "Be", "Be", "Au", "Au", "Be", "Be", "Be", "Be", "Be", "Be", "Be", "Be", "Be", "Be", "Au", "Au", "C", "C", "Si", "Si", "Be", "Be", "Si", "Si", "Si", "Si", "C", "C", "C", "C", "C", "C", "Si", "C", "Si", "C", "Si", "Si", "Si", "C", "Si", "C", "Si", "C", "Si", "C", "Si", "C", "Si", "C", "Si", "C", "Si", "C", "Si", "C", "Si", "C", "Si", "C", "Si", "C", "Si", "C", "Si", "C", "Si", "C", "Si", "C", "Si", "C", "Si", "C", "Si", "C", "Si", "C", "Si", "C", "Si", "C", "Si", "C", "Si", "C", "Si", "C", "Si", "C", "Si", "C", "Si", "C", "Si", "C", "Si", "C", "Si", "C", "Si", "C", "Si", "Si", "Si", "Si", "C", "C", "C", "C", "C", "C", "Si", "Si", "Si", "Si", "C", "C", "C", "C", "C", "C", "Si", "Si", "Si", "Si", "Si", "Si", "Si", "Si", "C", "C", "C", "C", "Be", "Be", "Be", "Be", "Be", "Be", "Au", "Au", "Be", "Be", "Be", "Be", "Au", "Au", "Be", "Be", "Be", "Be", "Be", "Be", "Be", "Be", "Be", "Be", "Be", "Be", "Be", "Be", "Au", "Au", "Be", "Be", "Be", "Be", "Be", "Be", "Be", "Be", "Be", "Be", "Au", "Au", "Be", "Be", "Be", "Be", "Be", "Be", "Be", "Be", "Be", "Be", "Au", "Au", "Be", "Be"], "cartesian_positions_angstrom": [[2.178, 3.395, -14.043], [-3.979, 3.395, -14.043], [-0.968, 5.525, -13.981], [-0.968, 1.171, -13.981], [-3.211, 5.583, -13.083], [2.946, 5.583, -13.083], [4.528, 3.332, -13.068], [-1.628, 3.332, -13.068], [-5.518, 4.462, -12.957], [0.639, 4.462, -12.957], [0.628, 2.304, -12.936], [0.628, 6.658, -12.936], [-3.896, 3.415, -11.872], [2.261, 3.415, -11.872], [-0.862, 5.466, -11.709], [-0.862, 1.112, -11.709], [-2.474, 6.569, -10.988], [-2.474, 2.216, -10.988], [1.484, 1.22, -10.965], [1.484, 5.574, -10.965], [-1.541, 5.458, -10.03], [-1.541, 1.104, -10.03], [-2.929, 4.232, -9.972], [3.228, 4.232, -9.973], [-0.148, 0.098, -9.722], [-0.148, 4.452, -9.722], [1.507, 2.208, -8.513], [1.507, 6.562, -8.513], [-1.508, 6.529, -8.473], [-1.507, 2.175, -8.473], [-0.012, 3.27, -8.47], [-0.012, 7.624, -8.471], [-3.076, 3.244, -8.415], [3.08, 3.244, -8.415], [1.537, 5.44, -6.961], [1.537, 1.087, -6.96], [0.002, 4.342, -6.939], [-1.537, 1.081, -6.931], [0.002, -0.012, -6.939], [-1.537, 5.435, -6.931], [3.078, 4.361, -6.912], [-3.08, 4.361, -6.912], [1.537, 6.531, -5.399], [0.001, 3.266, -5.385], [-1.537, 6.53, -5.39], [-3.08, 3.264, -5.382], [-1.537, 2.176, -5.39], [3.078, 3.265, -5.382], [1.537, 2.178, -5.399], [0.001, 7.62, -5.385], [-3.079, 4.354, -3.848], [1.539, 5.442, -3.848], [0.0, 0.0, -3.848], [-1.539, 5.442, -3.848], [0.0, 4.354, -3.848], [-1.539, 1.088, -3.848], [3.079, 4.354, -3.848], [1.539, 1.088, -3.848], [-1.539, 6.531, -2.309], [-3.079, 3.265, -2.309], [1.539, 2.177, -2.309], [0.0, 7.619, -2.309], [1.539, 6.531, -2.309], [0.0, 3.265, -2.309], [-1.539, 2.177, -2.309], [3.079, 3.265, -2.309], [-6.157, 4.354, -0.77], [-1.539, 5.442, -0.77], [3.079, 4.354, -0.77], [1.539, 1.088, -0.77], [-3.079, 4.354, -0.77], [1.539, 5.442, -0.77], [0.0, 4.354, -0.77], [-1.539, 1.088, -0.77], [1.539, 2.177, 0.77], [0.0, 7.619, 0.77], [-1.539, 2.177, 0.77], [3.079, 3.265, 0.77], [-1.539, 6.531, 0.77], [-3.079, 3.265, 0.77], [1.539, 6.531, 0.77], [0.0, 3.265, 0.77], [3.079, 4.354, 2.309], [1.539, 1.088, 2.309], [0.0, 4.354, 2.309], [-1.539, 1.088, 2.309], [-6.157, 4.354, 2.309], [-1.539, 5.442, 2.309], [-3.079, 4.354, 2.309], [1.539, 5.442, 2.309], [-1.539, 2.177, 3.848], [3.079, 3.265, 3.848], [1.539, 6.531, 3.848], [0.0, 3.265, 3.848], [1.539, 2.177, 3.848], [0.0, 7.619, 3.848], [-1.539, 6.531, 3.848], [-3.079, 3.265, 3.848], [0.0, 4.353, 5.387], [-1.54, 1.087, 5.389], [-3.079, 4.353, 5.388], [1.539, 5.442, 5.393], [3.078, 4.352, 5.388], [-4.618, 5.442, 5.393], [0.0, -0.0, 5.387], [-1.54, 5.441, 5.389], [-1.539, 2.173, 6.928], [-1.539, 6.528, 6.927], [1.539, 6.529, 6.934], [1.539, 2.176, 6.934], [0.0, 7.616, 6.929], [-0.0, 3.262, 6.928], [-3.078, 3.262, 6.932], [3.078, 3.262, 6.933], [-1.537, 1.088, 8.471], [-1.538, 5.443, 8.47], [0.0, -0.005, 8.464], [3.079, 4.357, 8.464], [-3.077, 4.356, 8.464], [-0.002, 4.348, 8.463], [1.536, 5.438, 8.483], [1.538, 1.085, 8.483], [3.072, 3.246, 10.008], [-3.085, 3.247, 10.008], [0.007, 7.602, 10.01], [0.007, 3.249, 10.01], [-1.545, 2.171, 10.024], [-1.544, 6.525, 10.024], [1.544, 6.525, 10.031], [1.544, 2.172, 10.031], [-0.02, 0.063, 11.469], [-0.02, 4.416, 11.469], [3.09, 4.364, 11.488], [-3.067, 4.364, 11.488], [4.583, 5.416, 11.505], [-1.574, 5.416, 11.506], [1.573, 1.121, 11.586], [1.572, 5.474, 11.586], [1.688, 2.364, 12.949], [1.688, 6.718, 12.949], [1.671, 4.598, 13.221], [-4.486, 4.598, 13.221], [-1.53, 1.446, 13.206], [-1.53, 5.8, 13.206], [-0.31, 3.464, 13.697], [-0.31, 7.818, 13.697], [3.392, 3.502, 14.14], [-2.765, 3.502, 14.14], [0.29, 1.33, 14.549], [0.29, 5.683, 14.549], [-3.592, 5.68, 15.308], [2.565, 5.68, 15.308], [-1.328, 4.603, 15.511], [4.83, 4.603, 15.511], [-1.345, 2.386, 15.513], [-1.345, 6.739, 15.513], [1.046, 3.536, 15.658], [1.046, 7.89, 15.658], [3.226, 3.501, 16.488], [-2.931, 3.501, 16.488], [0.17, 1.322, 16.636], [0.17, 5.676, 16.636], [-2.097, 5.68, 17.53], [4.06, 5.68, 17.53], [1.745, 4.582, 17.633], [-4.412, 4.582, 17.633], [-0.584, 3.499, 17.67], [-0.584, 7.852, 17.67], [1.746, 2.423, 17.626], [1.746, 6.777, 17.626], [3.29, 3.5, 18.69], [-2.868, 3.5, 18.69], [0.213, 5.679, 18.735], [0.213, 1.326, 18.735], [1.016, 3.499, 19.803], [1.016, 7.853, 19.803], [-1.336, 6.764, 19.794], [-1.336, 2.411, 19.794], [-3.628, 5.672, 19.774], [2.529, 5.672, 19.774], [-1.337, 4.592, 19.8], [4.82, 4.592, 19.8], [0.19, 5.679, 20.856], [0.19, 1.326, 20.856], [3.284, 3.494, 20.86], [-2.873, 3.494, 20.86], [-2.039, 5.686, 21.976], [4.118, 5.686, 21.976], [1.732, 4.565, 21.899], [-4.425, 4.565, 21.899], [-0.582, 3.504, 21.958], [-0.582, 7.858, 21.958], [1.747, 2.413, 21.904], [1.747, 6.766, 21.904]]}, "structure_relaxed_in_r2scan": {"lattice_angstrom": [[6.157, 4.354, 0.0], [-6.157, 4.354, 0.0], [-1.919, 2.298, 37.035]], "species": ["Be", "Be", "Be", "Be", "Be", "Be", "Au", "Au", "Be", "Be", "Be", "Be", "Be", "Be", "Be", "Be", "Be", "Be", "Au", "Au", "C", "C", "Si", "Si", "Be", "Be", "Si", "Si", "Si", "Si", "C", "C", "C", "C", "C", "C", "Si", "C", "Si", "C", "Si", "Si", "Si", "C", "Si", "C", "Si", "C", "Si", "C", "Si", "C", "Si", "C", "Si", "C", "Si", "C", "Si", "C", "Si", "C", "Si", "C", "Si", "C", "Si", "C", "Si", "C", "Si", "C", "Si", "C", "Si", "C", "Si", "C", "Si", "C", "Si", "C", "Si", "C", "Si", "C", "Si", "C", "Si", "C", "Si", "C", "Si", "C", "Si", "C", "Si", "C", "Si", "C", "Si", "C", "Si", "C", "Si", "C", "Si", "Si", "Si", "Si", "C", "C", "C", "C", "C", "C", "Si", "Si", "Si", "Si", "C", "C", "C", "C", "C", "C", "Si", "Si", "Si", "Si", "Si", "Si", "Si", "Si", "C", "C", "C", "C", "Be", "Be", "Be", "Be", "Be", "Be", "Au", "Au", "Be", "Be", "Be", "Be", "Au", "Au", "Be", "Be", "Be", "Be", "Be", "Be", "Be", "Be", "Be", "Be", "Be", "Be", "Be", "Be", "Au", "Au", "Be", "Be", "Be", "Be", "Be", "Be", "Be", "Be", "Be", "Be", "Au", "Au", "Be", "Be", "Be", "Be", "Be", "Be", "Be", "Be", "Be", "Be", "Au", "Au", "Be", "Be"], "cartesian_positions_angstrom": [[2.184, 3.399, -14.013], [-3.974, 3.399, -14.013], [-1.002, 5.54, -13.947], [-1.002, 1.186, -13.947], [-3.25, 5.579, -13.057], [2.907, 5.579, -13.057], [4.51, 3.363, -13.07], [-1.647, 3.363, -13.07], [-5.535, 4.464, -12.919], [0.622, 4.464, -12.919], [0.61, 2.309, -12.9], [0.61, 6.662, -12.9], [-3.915, 3.41, -11.862], [2.242, 3.41, -11.862], [-0.804, 5.47, -11.662], [-0.804, 1.116, -11.662], [-2.48, 6.538, -11.026], [-2.48, 2.184, -11.026], [1.492, 1.223, -10.952], [1.492, 5.577, -10.952], [-1.554, 5.459, -10.027], [-1.554, 1.105, -10.027], [-2.94, 4.237, -9.967], [3.217, 4.237, -9.967], [-0.148, 0.103, -9.714], [-0.148, 4.457, -9.714], [1.511, 2.207, -8.514], [1.511, 6.561, -8.514], [-1.505, 6.53, -8.466], [-1.505, 2.177, -8.466], [-0.01, 3.27, -8.473], [-0.011, 7.623, -8.472], [-3.072, 3.247, -8.415], [3.085, 3.247, -8.415], [1.54, 5.44, -6.961], [1.541, 1.086, -6.961], [0.003, 4.343, -6.938], [-1.536, 1.083, -6.926], [0.004, -0.011, -6.938], [-1.535, 5.438, -6.926], [3.08, 4.362, -6.908], [-3.076, 4.362, -6.908], [1.539, 6.53, -5.402], [0.004, 3.266, -5.386], [-1.536, 6.532, -5.39], [-3.078, 3.265, -5.38], [-1.535, 2.178, -5.39], [3.078, 3.265, -5.38], [1.539, 2.176, -5.402], [0.004, 7.619, -5.386], [-3.079, 4.354, -3.848], [1.539, 5.442, -3.848], [0.0, 0.0, -3.848], [-1.539, 5.442, -3.848], [0.0, 4.354, -3.848], [-1.539, 1.088, -3.848], [3.079, 4.354, -3.848], [1.539, 1.088, -3.848], [-1.539, 6.531, -2.309], [-3.079, 3.265, -2.309], [1.539, 2.177, -2.309], [0.0, 7.619, -2.309], [1.539, 6.531, -2.309], [0.0, 3.265, -2.309], [-1.539, 2.177, -2.309], [3.079, 3.265, -2.309], [-6.157, 4.354, -0.77], [-1.539, 5.442, -0.77], [3.079, 4.354, -0.77], [1.539, 1.088, -0.77], [-3.079, 4.354, -0.77], [1.539, 5.442, -0.77], [0.0, 4.354, -0.77], [-1.539, 1.088, -0.77], [1.539, 2.177, 0.77], [0.0, 7.619, 0.77], [-1.539, 2.177, 0.77], [3.079, 3.265, 0.77], [-1.539, 6.531, 0.77], [-3.079, 3.265, 0.77], [1.539, 6.531, 0.77], [0.0, 3.265, 0.77], [3.079, 4.354, 2.309], [1.539, 1.088, 2.309], [0.0, 4.354, 2.309], [-1.539, 1.088, 2.309], [-6.157, 4.354, 2.309], [-1.539, 5.442, 2.309], [-3.079, 4.354, 2.309], [1.539, 5.442, 2.309], [-1.539, 2.177, 3.848], [3.079, 3.265, 3.848], [1.539, 6.531, 3.848], [0.0, 3.265, 3.848], [1.539, 2.177, 3.848], [0.0, 7.619, 3.848], [-1.539, 6.531, 3.848], [-3.079, 3.265, 3.848], [-0.002, 4.352, 5.388], [-1.54, 1.087, 5.389], [-3.081, 4.353, 5.389], [1.536, 5.442, 5.393], [3.076, 4.353, 5.389], [-4.62, 5.442, 5.394], [-0.001, -0.002, 5.388], [-1.541, 5.441, 5.389], [-1.543, 2.173, 6.93], [-1.542, 6.527, 6.93], [1.534, 6.529, 6.936], [1.534, 2.175, 6.936], [-0.004, 7.617, 6.929], [-0.005, 3.263, 6.93], [-3.083, 3.264, 6.933], [3.074, 3.263, 6.933], [-1.544, 1.09, 8.472], [-1.544, 5.444, 8.472], [-0.007, -0.004, 8.469], [3.072, 4.36, 8.465], [-3.084, 4.36, 8.465], [-0.008, 4.349, 8.469], [1.53, 5.439, 8.483], [1.531, 1.085, 8.483], [3.061, 3.249, 9.996], [-3.097, 3.249, 9.996], [0.001, 7.603, 10.01], [0.0, 3.249, 10.01], [-1.556, 2.176, 10.026], [-1.556, 6.53, 10.027], [1.537, 6.526, 10.032], [1.537, 2.172, 10.032], [-0.044, 0.049, 11.491], [-0.044, 4.402, 11.491], [3.093, 4.375, 11.472], [-3.064, 4.376, 11.472], [4.579, 5.424, 11.506], [-1.578, 5.424, 11.506], [1.559, 1.114, 11.585], [1.559, 5.468, 11.585], [1.649, 2.345, 12.934], [1.649, 6.699, 12.934], [1.682, 4.575, 13.194], [-4.475, 4.575, 13.194], [-1.472, 1.438, 13.227], [-1.472, 5.792, 13.227], [-0.291, 3.466, 13.687], [-0.291, 7.82, 13.687], [3.442, 3.5, 14.11], [-2.716, 3.5, 14.11], [0.303, 1.33, 14.552], [0.303, 5.683, 14.552], [-3.554, 5.691, 15.299], [2.604, 5.691, 15.299], [-1.3, 4.602, 15.472], [4.857, 4.602, 15.472], [-1.309, 2.402, 15.48], [-1.309, 6.756, 15.48], [1.043, 3.519, 15.652], [1.043, 7.873, 15.652], [3.243, 3.512, 16.47], [-2.914, 3.512, 16.47], [0.195, 1.323, 16.63], [0.195, 5.677, 16.63], [-2.144, 5.68, 17.573], [4.013, 5.68, 17.573], [1.757, 4.591, 17.602], [-4.4, 4.591, 17.602], [-0.587, 3.507, 17.69], [-0.587, 7.861, 17.69], [1.756, 2.422, 17.597], [1.756, 6.775, 17.597], [3.298, 3.502, 18.685], [-2.859, 3.502, 18.685], [0.219, 5.685, 18.728], [0.219, 1.331, 18.728], [0.955, 3.502, 19.816], [0.955, 7.856, 19.816], [-1.337, 6.775, 19.797], [-1.337, 2.422, 19.797], [-3.632, 5.681, 19.767], [2.525, 5.681, 19.767], [-1.34, 4.592, 19.801], [4.817, 4.592, 19.801], [0.189, 5.686, 20.867], [0.189, 1.333, 20.867], [3.295, 3.504, 20.868], [-2.862, 3.504, 20.868], [-2.106, 5.677, 21.927], [4.052, 5.677, 21.927], [1.746, 4.578, 21.908], [-4.412, 4.578, 21.908], [-0.566, 3.51, 21.971], [-0.566, 7.864, 21.971], [1.757, 2.416, 21.912], [1.757, 6.77, 21.912]]}}], "run_times": ["structure search with the learned potential PET-MAD, 2 runs (169 to 194 atoms): 1,209 to 1,321 s each on 16 vCPUs (AMD EPYC).", "r²SCAN relaxation in our DFT code (194 atoms): 115 s on 16 vCPUs (AMD EPYC).", "r²SCAN single point in our DFT code (194 atoms): 503 s on 16 vCPUs (AMD EPYC)."]}